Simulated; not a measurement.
{"formula": "RbAgO", "space_group": "I4/mmm", "property": "dielectric response", "method": {"name": "r²SCAN perturbation theory, at 0 K", "program": "dft", "known_error": "In our tests against measurements, in r²SCAN, electronic permittivities under 5, in transition metals' compounds, were typically 10% off (4 crystals), and static ones under 20 were 4% off (85, mostly measured at room temperature)."}, "notes": ["The indices and the reflectance, at normal incidence, hold well below the gap and above the vibrations, and the polarisability is by Clausius and Mossotti's relation. A single permittivity is a mean over directions, and the single index and the reflectance follow from the mean electronic permittivity. The principal indices are listed lowest first, and the birefringence is their spread.", "Tensors have x along a and y in the plane of a and b, and a Born tensor is that of the atom at its site's listed position, with a row for each direction of the field.", "The listed frequencies are harmonic, at Γ and transverse, with each degenerate set given once. Stability away from Γ wasn't calculated.", "The remaining notes are on the crystal's structure and ground state.", "r²SCAN puts Cu's and Ag's filled d levels too high, so such a compound's gap is typically 0.8 to 1.5 eV too narrow, and can close."], "structure": {"cell": {"a": 10.043, "c": 5.794}, "sites": [["Rb", "8i", 0.3144, 0, 0], ["Ag", "8h", 0.3549, 0.3549, 0], ["O", "8j", 0.2111, 0.5, 0]], "relaxed_in": "r²SCAN", "starting_structure": "a measured one from the Crystallography Open Database"}, "values": {"static_permittivity": 6.05, "electronic_permittivity": 3.56, "ionic_permittivity": 2.49, "refractive_index": 1.89, "principal_refractive_indices": [1.743, 1.954, 1.954], "birefringence": 0.211, "reflectance_below_the_gap": 0.094, "electronic_polarisability_Å3_per_formula_unit": 8.03, "static_permittivity_tensor": [[6.4, 0, 0], [0, 6.4, 0], [0, 0, 5.33]], "electronic_permittivity_tensor": [[3.82, 0, 0], [0, 3.82, 0], [0, 0, 3.04]], "born_charges_e": [{"site": "Rb", "mean": 1.25, "tensor": [[1.01, 0, 0], [0, 1.4, 0], [0, 0, 1.36]]}, {"site": "Ag", "mean": 0.41, "tensor": [[0.76, -0.97, 0], [-0.97, 0.76, 0], [0, 0, -0.29]]}, {"site": "O", "mean": -1.66, "tensor": [[-1.93, 0, 0], [0, -1.99, 0], [0, 0, -1.07]]}], "infrared_active_frequencies_cm-1": [74, 95, 96, 140, 247, 439, 500], "permittivity_that_each_adds": [0.37, 0.49, 0.68, 0.23, 0.27, 0.01, 0.43], "other_optical_frequencies_cm-1": [41, 56, 59, 64, 83, 88, 97, 98, 98, 102, 117, 122, 172, 214, 458, 463, 482, 500], "highest_polar_longitudinal_frequency_cm-1": 542}, "ground_state": {"method": "r²SCAN", "program": "dft", "energy_above_hull_meV_per_atom": 0, "magnetic_order": "none"}, "notes_on_the_results": {"notes": ["Of the 2.49 that the ions add to the mean permittivity, 0.68 comes from the vibration at 96 cm⁻¹ (kinetic energy 67% Rb and 32% Ag), 0.49 from that at 95 cm⁻¹ (57% Rb and 43% Ag) and 0.43 from that at 500 cm⁻¹ (81% O and 19% Ag). The lowest vibration that adds 0.1 or more is at 74 cm⁻¹ (84% Rb and 15% Ag), and adds 0.37. The polar vibrations' mean frequency, weighted by what each adds and taken over inverse squares, is 107 cm⁻¹.", "The lowest optical vibration's kinetic energy is 60% Ag and 31% Rb, and the highest one's 81% O and 19% Ag.", "The structure's symmetry forbids piezoelectricity."]}, "run_times": {"this_property": ["r²SCAN DFPT Γ-point phonons, permittivity and Born charges with their ground state (12 atoms, 48 k-points, further k-points of its own for the field's response): 27 s on 16 vCPUs (AMD EPYC)."]}}